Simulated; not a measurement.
{"formula": "HfVSi", "space_group": "I4/mmm", "property": "magnetic ground state among collinear orders", "method": {"name": "r²SCAN", "program": "dft", "known_error": "On metals of V to Ni other than oxides and halides in our tests, it told rightly whether a magnet has a net moment or is an antiferromagnet in 82 of 96, made strong magnets' net moments 14% too large on average, and gave moments to 13 of 22 that have no magnetic order. Its competing phases and elements may have used any of our builds. Put on one zero, their energies agreed within 0.13 meV per atom in nine of ten, but about one magnetic run in fifty ended in another state."}, "notes": ["The moments are spins alone, and a site's is that within a sphere whose radius is about 0.4 of its atom's shortest bond.", "The values with spin–orbit coupling rest on a further run, with no atom moved and the spins started along c. All the others leave it out.", "Plain r²SCAN's moments in the antiferromagnetic metals that we tested were about right where the measured ones are large, but 1 to 2 μB too high where those are about 2 μB or less. Plain r²SCAN also gives moments, small or large, to many metals that have no magnetic order."], "caution": "Some of these results are doubtful; see the notes after them.", "structure": {"cell": {"a": 3.665, "c": 14.221}, "sites": [["Hf", "4e", 0, 0, 0.1774], ["V", "4c", 0, 0.5, 0], ["Si", "4e", 0, 0, 0.3729]], "relaxed_in": "r²SCAN", "starting_structure": "a guess, made by putting other elements into a known structure and scaling its cell"}, "values": {"magnetic_order": "antiferromagnetic", "kind_of_order_is_decided_in_this_method": false, "net_moment_μB_per_formula_unit": 0.0, "site_moments_μB": {"V": [0.64, -0.64]}, "with_spin_orbit": {"sizes_of_spin_moments_μB": {"V": 0.62}}, "without_it_on_the_same_k_points": {"sizes_of_spin_moments_μB": {"V": 0.63}}, "list_of_orders": [{"order": "the ground state's order (spins opposed in all of the V–V pairs at 2.59 Å and none at 7.09 Å)", "energy_meV_per_magnetic_atom": -3.2}, {"order": "spins opposed in all of the V–V pairs at 2.59 Å and all at 7.09 Å", "energy_meV_per_magnetic_atom": -2.9}, {"order": "spins opposed in all of the V–V pairs at 2.59 Å and half at 7.09 Å (0.5 μB on V)", "energy_meV_per_magnetic_atom": -0.9}, {"order": "no moments", "energy_meV_per_magnetic_atom": 0}]}, "ground_state": {"method": "r²SCAN", "program": "dft", "energy_above_hull_meV_per_atom": 18}, "notes_on_the_results": {"notes": ["By their coarse meshes of k-points, the list's energies can be several meV off.", "The crystal lies 18 meV per atom above another structure of this formula, one from the Materials Project in space group P4/nmm.", "The magnetic order is undecided, since the lowest states are too close to rank with confidence. The values are for one of them. Spins are opposed in all of the V–V pairs at 2.59 Å and in none at 3.67 Å. The spins form alternating (100) layers, 1.8 Å apart. Only some starts reach its moments, and DFT often gives such a metal moments that the real one lacks, so this one's may not be real.", "This is the lowest state found from 11 collinear starts. The list's distances and energies, per V, are from rougher runs with fewer k-points, on the structure relaxed from parallel spins. With the two compared states relaxed and with the full k-points, this state lies 3.2 meV per V below the state without moments."]}}